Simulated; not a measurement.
{"formula": "BaP2O6", "space_group": "P2_12_12_1", "property": "band gap under pressure", "method": {"name": "r²SCAN, from cells of slightly less and more volume with the shape and atoms relaxed, at 0 K", "program": "dft", "known_error": "In our tests of r²SCAN on nine mostly stiff crystals without moments, the gap's dE/d ln V was on average 1.0 eV from the measured one and its dE/dP 7 meV per GPa, though a soft crystal's error per GPa can be many times that."}, "notes": ["The remaining notes are on the crystal's structure and ground state.", "The gap in r²SCAN is typically 20 to 30% too narrow, by our tests."], "values": {"gap_slope_with_pressure_meV_per_GPa": 70.3, "gap_slope_with_log_volume_eV": -3.29, "least_direct_gap_slope_with_log_volume_eV": -3.29, "hydrostatic_bulk_modulus_GPa": 46.8}, "structure": {"cell": {"a": 4.511, "b": 8.35, "c": 13.434}, "sites": [["Ba", "4a", 0.0107, 0.0554, 0.124], ["P", "4a", 0.0368, 0.3234, 0.6536], ["P", "4a", 0.0412, 0.9711, 0.3952], ["O", "4a", -0.0003, 0.868, 0.7402], ["O", "4a", 0.0249, 0.882, 0.2994], ["O", "4a", 0.0309, 0.66, 0.8829], ["O", "4a", 0.0384, 0.3814, 0.0127], ["O", "4a", 0.1319, 0.6391, 0.1155], ["O", "4a", 0.1342, 0.9558, 0.9154]], "relaxed_in": "r²SCAN", "starting_structure": "a measured one from the Crystallography Open Database"}, "ground_state": {"method": "r²SCAN", "program": "dft", "energy_above_hull_meV_per_atom": 0, "band_gap_eV": 6.24, "magnetic_order": "none"}, "notes_on_the_results": {"notes": ["With 2% less and more volume (steps of 0.02 in ln V), and the shape and atoms relaxed, the pressure changes by +1.04 and −0.83 GPa, which is a bulk modulus of 46.8 GPa. Each 1% of volume changes a by 0.17%, b by 0.43% and c by 0.40%.", "The r²SCAN gap changes by +69 meV when squeezed and by −62 meV when stretched, so dE/d ln V is −3.29 eV and dE/dP is 70.3 meV per GPa.", "The gap stays direct, so the least direct gap has nearly the same slope."]}, "run_times": {"this_property": ["r²SCAN relaxation in a fixed cell, 8 runs (36 atoms, 72 k-points): from 57 s (5 steps) to 94 s (9 steps) on 16 vCPUs (AMD EPYC), summing to 10 min.", "r²SCAN single point with band energies, 3 runs (36 atoms, 24 k-points): from 19 s (bands at 24 k-points) to 22 s (bands at 26 k-points) on 16 vCPUs (AMD EPYC), summing to 62 s.", "Together these used 3.0 vCPU-hours."]}}